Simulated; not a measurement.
{"property": "core-level binding energies and their shifts (XPS)", "surface": "amorphous Ta₂O₅ with 4.7 OH per nm²", "species": "What this step leaves on the surface.", "step": "First ligand exchange, on amorphous Ta₂O₅ with 4.7 OH per nm²: AlEt₃ monomer binds at O–H and loses Et as C₂H₆", "equation": "O–H* + AlEt₃ → O–AlEt₂* + C₂H₆", "notation": "A star marks what is bound to the surface. Et is ethyl. AlEt₃ arrives as a monomer. Such compounds can form dimers or chains, and the energies leave out what it takes to part those.", "molecules": ["AlEt₃, triethylaluminium", "C₂H₆, ethane"], "structure_from": "r²SCAN+rVV10 in our DFT code relaxed it, after a search with a learned potential. In that functional the step's energy is -3.60 eV, where a negative one is downhill. That doesn't show that the step occurs, and the product may have lower forms.", "series": ["Core levels after a step on several surfaces: AlEt₃ monomer binds at X–H and loses Et as C₂H₆, changing the surface", "Core levels after a step on amorphous Ta₂O₅ with 4.7 OH per nm²: AlL₃ binds at O–H and loses L as HL, changing the ligand L", "Core levels after a step on amorphous Ta₂O₅ with 4.7 OH per nm²: AlEt₃ monomer loses one Et after another, the first as it arrives from the gas, changing the number of ligands already lost"], "slab": "The slab was cut from a glass that the learned potential PET-MAD-S 1.6 quenched from the melt, and that r²SCAN+rVV10 relaxed to zero stress. Its lower part is held, and carries three split water molecules. That potential placed the water, and annealed the slab, and r²SCAN+rVV10 then chose among several forms. Here its cell has 66 O, 24 Ta, 21 H, Al and 4 C in all, on 1.27 nm², which makes 0.79 of the added species per nm². This is one patch of 1.3 nm² of one glass, whose sites differ from each other and from other patches'. The clean face is metastable, as a rearranged form of a slab of 102 atoms lies about 1.0 eV lower in r²SCAN+rVV10.", "definition": "A binding energy is the energy that takes one electron out of that atom's core shell, with the other electrons relaxed and the nuclei held, as in the main line of an X-ray photoelectron spectrum (XPS). It counts from the clean face's vacuum level, with the substrate's own lines held where they are on the clean face, as spectra are aligned in practice. A measured spectrum counts from the sample's Fermi level, and so lies several eV lower, so it's the distances between the lines here, the substrate's included, that compare with one. A shift is this line less the other, so that a positive one is a higher binding energy. Its initial-state part is the change in the depth of the shell's Kohn–Sham level without a hole, and its final-state part is the rest, which is negative where the hole is better screened. Satellites, multiplets and vibrations are left out.", "method": "Plane-wave PAW DFT in VASP 6.6.1, in r²SCAN, HSE06 and PBEsol, all on that one structure, with a cutoff of 450 eV, real-space projectors, Gaussian smearing of 0.05 eV, the Γ point, and the Coulomb kernel cut off across the vacuum. The PAW files are O, Ta_pv, H, Al_GW and C. Each energy is the difference of two self-consistent total energies, with and without the hole (ΔSCF). The hole is spherical and has no spin, and the rest of the core is frozen. The runs have no spin. The electron leaves the slab. Our own classical correction turns the thin slab, with a hole in every cell, into a thick solid with one hole. It treats the hole as a charge in a layered dielectric (after Komsa and Pasquarello, Phys. Rev. Lett. 110, 095505, 2013), whose permittivity is the slab's own answer to a field in r²SCAN. With a hole the bands' fillings are held, with few or no empty bands, so VASP's warnings of too few bands and of their order are expected. The energy is minimised until a step gains under 3 meV, or for at most 16 steps (twice, if those still gain over 30), in PBEsol from the ground state's orbitals, and then in each other functional from the last one's. That aims at the state which grows out of the ground state, though where the hole pulls an empty level down, electrons can drift into it. Charges are Bader's, from critic2, and count the hole's own. They're only a rough guide to a shift, since a hole makes its atom's basin swell, and the border between two atoms of one element moves easily. So a species' gain of Bader electrons overstates what the hole draws from the slab, most of all where its atom is bonded to the surface. A bond here is a distance within about 0.4 Å of the sum of two covalent radii. For H that is 0.3 Å, so a line's fragment may be named without an H that bridges to the surface.", "scale": "The calculation gives only differences, so each functional is made to match one measured line of each element, which no shift depends on: Al 2p3/2 at 72.7 eV from the Fermi level in aluminium (as given by Preobrajenski et al., 2021), with HSE06 made to match r²SCAN on AlCl3 gas instead; C 1s at 290.84 eV in CH4 gas (as given by Wang and Chong, 2025); O 1s at 539.9 eV in H2O gas (as given by Ozaki et al., 2016); Ta 4f7/2 at 21.6 eV from the Fermi level in tantalum (as given by the X-Ray Data Booklet), with HSE06 made to match r²SCAN on TaCl5 gas instead. ", "known_errors": "Our lab check was on OH, water and small molecules on oxides, half of them on TiO₂. r²SCAN missed 14 measured shifts between two lines of one element in one sample by 0.30 eV on average, or 11% of their mean size (HSE06 by 0.31 eV and PBEsol by 0.29 eV), and by 1.1 at most, and had the right sign in 14 of the 14 of 0.2 eV or more. It missed 4 distances between lines of unlike elements by 0.34 eV on average, or 0.16% (HSE06 by 0.26 eV and PBEsol by 0.53 eV), and by 0.5 at most. That met our own marks. It had no case like this one, with such a species on this sort of substrate, so these values' errors may be larger. The scale of Al and Ta is set in a metallic crystal, and carries over to other materials less well. On such scales r²SCAN's binding energies of gases were off from measurements by -0.1 to +0.1 eV for Sn, -1.2 to -0.3 eV for Ti, -1.1 to -0.3 eV for Cr, +0.3 to +0.4 eV for Fe and +0.2 to +0.9 eV for Co (at most 0.3%), and no other element was tested. A distance between such a line and another element's has that error too, and shifts between like compounds should be surer. On the molecules by which we chose the PAW files, r²SCAN's shifts differed on average from those of all-electron PySCF, whose whole core relaxes, by 0.15 eV for Al (6%; 6 molecules; 0.09 eV in the final-state part alone), 0.05 eV for C (1%; 10 molecules; 0.03 eV in the final-state part alone), 0.03 eV for O (2%; 8 molecules; 0.05 eV in the final-state part alone) and 0.19 eV for Ta (6%; 3 molecules; 0.07 eV in the final-state part alone). In tests on a few insulators and semiconductors, a line moved by 0.03 eV on average and 0.16 at most with the holes twice as far apart, at the same coverage (21 holes, in PBEsol); by 0.03 eV on average and 0.10 at most with a thicker slab (9 holes, in PBEsol); by 0.01 eV on average and 0.08 at most with a finer k-mesh (15 holes, in PBEsol); by 0.03 eV on average and 0.13 at most with a cutoff of 600 eV and exact projectors (9 holes, in r²SCAN). Between our thin slabs of one compound, the distance of the substrate's own lines from each other varies by up to about 0.4 eV (0.7 in SrTiO₃). No shift of a surface species from a free molecule was checked against measurements, and such a one also has the error of the face's vacuum level. The lines are for this coverage, and include the field of the species in the other cells. In three PBEsol tests outside metals, a quarter of the coverage moved a line by 0.14 to 0.37 eV, or 14 to 27% of the species' change to the vacuum level. A line also depends on its structure: bonds 0.02 Å shorter moved one molecule's Hf 4f by 0.22 eV.", "substrate": {"about": "Its own lines are of a hole on one atom near the clean slab's middle, which is only 6 Å under its outermost atoms, moved by their initial-state shifts to the mean of that element's atoms there.", "binding_energy_eV": {"Ta 4f7/2": {"r²SCAN": 31.09, "HSE06": 31.19, "PBEsol": 30.48}, "O 1s": {"r²SCAN": 535.23, "HSE06": 535.32, "PBEsol": 535.34}}, "standard_deviation_of_those_atoms'_levels_in_r²SCAN_eV": {"Ta": 0.24, "O": 0.39}, "electronic_permittivity_in_the_slab's_middle_in_r²SCAN": 4.7, "change_of_the_vacuum_level_from_the_clean_face's_in_r²SCAN_eV": 0.47}, "lines": [{"line": "Al 2p3/2", "atom": "Al1", "which_is": "Al in C4H10Al, bonded to 2 C, and to 2 O of the surface", "atoms_like_it_with_itself": 1, "bond_lengths_ang": {"C": [1.97, 1.98], "surface O": [1.8, 1.88]}, "height_over_the_clean_face's_outermost_heavy_atom_ang": -0.6, "binding_energy_eV": {"r²SCAN": 77.03, "HSE06": 76.99, "PBEsol": 76.93}, "shifts": [{"from": "free AlEt3's Al bonded to 3 C", "eV": {"r²SCAN": -1.88, "HSE06": -1.89, "PBEsol": -1.95}, "initial-state_part_in_r²SCAN_eV": -0.77, "final-state_part_in_r²SCAN_eV": -1.11}], "in_r²SCAN": {"bader_charge_without_and_with_the_hole_e": [2.36, 2.56], "species'_gain_of_bader_electrons_with_the_hole": 0.25, "correction_for_the_hole's_images_already_included_eV": 2.62}}, {"line": "C 1s", "atom": "C2", "which_is": "C in C4H10Al, bonded to 2 H, C and Al", "atoms_like_it_with_itself": 2, "bond_lengths_ang": {"H": [1.1, 1.1], "C": [1.54], "Al": [1.98]}, "height_over_the_clean_face's_outermost_heavy_atom_ang": 0.2, "binding_energy_eV": {"r²SCAN": 287.46, "HSE06": 287.52, "PBEsol": 287.58}, "shifts": [{"from": "free AlEt3's C bonded to 2 H, C and Al", "eV": {"r²SCAN": -1.9, "HSE06": -1.87, "PBEsol": -1.9}, "initial-state_part_in_r²SCAN_eV": -0.95, "final-state_part_in_r²SCAN_eV": -0.95}], "in_r²SCAN": {"bader_charge_without_and_with_the_hole_e": [-0.58, -1.3], "species'_gain_of_bader_electrons_with_the_hole": 0.1, "correction_for_the_hole's_images_already_included_eV": 2.73}}, {"line": "C 1s", "atom": "C3", "which_is": "C in C4H10Al, bonded to 3 H and C", "atoms_like_it_with_itself": 1, "bond_lengths_ang": {"H": [1.09, 1.1, 1.1], "C": [1.54]}, "height_over_the_clean_face's_outermost_heavy_atom_ang": -0.1, "binding_energy_eV": {"r²SCAN": 288.7, "HSE06": 288.73, "PBEsol": 288.71}, "shifts": [{"from": "free AlEt3's C bonded to 3 H and C", "eV": {"r²SCAN": -1.65, "HSE06": -1.62, "PBEsol": -1.66}, "initial-state_part_in_r²SCAN_eV": -0.55, "final-state_part_in_r²SCAN_eV": -1.1}], "in_r²SCAN": {"bader_charge_without_and_with_the_hole_e": [0.05, -1.06], "species'_gain_of_bader_electrons_with_the_hole": 0.08, "correction_for_the_hole's_images_already_included_eV": 2.71}}, {"line": "C 1s", "atom": "C4", "which_is": "C in C4H10Al, bonded to 3 H and C", "atoms_like_it_with_itself": 1, "bond_lengths_ang": {"H": [1.09, 1.1, 1.1], "C": [1.53]}, "height_over_the_clean_face's_outermost_heavy_atom_ang": 0.5, "binding_energy_eV": {"r²SCAN": 289.18, "HSE06": 289.22, "PBEsol": 289.2}, "shifts": [{"from": "free AlEt3's C bonded to 3 H and C", "eV": {"r²SCAN": -1.17, "HSE06": -1.13, "PBEsol": -1.17}, "initial-state_part_in_r²SCAN_eV": -0.15, "final-state_part_in_r²SCAN_eV": -1.02}], "in_r²SCAN": {"bader_charge_without_and_with_the_hole_e": [0.07, -1.07], "species'_gain_of_bader_electrons_with_the_hole": 0.09, "correction_for_the_hole's_images_already_included_eV": 2.81}}, {"line": "O 1s", "atom": "O5", "which_is": "surface O bonded to H and Ta, and to Al of the species", "atoms_like_it_with_itself": 1, "bond_lengths_ang": {"H": [0.97], "Ta": [2.13], "species Al": [1.88]}, "height_over_the_clean_face's_outermost_heavy_atom_ang": -2.2, "binding_energy_eV": {"r²SCAN": 536.57, "HSE06": 536.56, "PBEsol": 536.51}, "shifts": [{"from": "the substrate's own line", "eV": {"r²SCAN": 1.34, "HSE06": 1.25, "PBEsol": 1.17}, "initial-state_part_in_r²SCAN_eV": 0.06, "final-state_part_in_r²SCAN_eV": 1.28}], "in_r²SCAN": {"bader_charge_without_and_with_the_hole_e": [-1.43, -0.87], "correction_for_the_hole's_images_already_included_eV": 2.43}}, {"line": "O 1s", "atom": "O6", "which_is": "surface O bonded to Ta, and to Al of the species", "atoms_like_it_with_itself": 1, "bond_lengths_ang": {"Ta": [1.84], "species Al": [1.8]}, "height_over_the_clean_face's_outermost_heavy_atom_ang": -1.2, "binding_energy_eV": {"r²SCAN": 534.63, "HSE06": 534.62, "PBEsol": 534.72}, "shifts": [{"from": "the substrate's own line", "eV": {"r²SCAN": -0.6, "HSE06": -0.7, "PBEsol": -0.62}, "initial-state_part_in_r²SCAN_eV": -0.86, "final-state_part_in_r²SCAN_eV": 0.26}], "in_r²SCAN": {"bader_charge_without_and_with_the_hole_e": [-1.27, -0.77], "correction_for_the_hole's_images_already_included_eV": 2.43}}], "agreement_of_the_functionals": {"shifts_whose_sign_they_agree_on": 6, "shifts_whose_sign_they_disagree_on": 0, "their_mean_span": "0.07 eV, or 5% of the shifts' mean size"}, "clean_face's_top_atoms'_binding_energies_in_r²SCAN_eV": ["O bonded to H and Ta, 1.2 Å deep: 535.55", "O bonded to H and Ta, 0.3 Å deep: 537.35", "O bonded to H and 2 Ta, 1.8 Å deep: 536.95", "O bonded to 2 Ta, 3.0 Å deep: 535.31", "O bonded to 3 Ta, 2.8 Å deep: 535.59"], "structure": {"about": "In Å, with z along the outward normal. The atoms with lines are numbered, and the rest of the species and the slab's nearest atoms follow.", "cell_ang": [[11.128, 0.0, 0.0], [-0.443, 11.412, 0.0], [0.0, 0.0, 24.0]], "atoms": ["Al1 0.00 0.00 0.00", "C2 1.49 -1.05 0.78", "C3 1.42 -2.56 0.52", "C4 -2.52 -1.06 1.13", "O5 -0.40 -0.94 -1.57", "O6 0.53 1.61 -0.59", "C -1.71 0.23 0.96", "H -1.97 -1.83 1.67", "H -3.45 -0.90 1.70", "H -2.77 -1.50 0.15", "H -2.31 0.97 0.41", "H -1.52 0.67 1.94", "H 0.48 -3.00 0.88", "H 1.51 -2.80 -0.54", "H 2.23 -3.12 1.02", "H 2.44 -0.66 0.40", "H 1.52 -0.87 1.86", "H 0.02 -1.81 -1.59", "H -4.72 -1.57 0.67", "Ta 1.10 2.38 -2.16", "Ta -1.16 -0.26 -3.44", "O 2.95 9.59 -2.07", "O 0.10 1.09 -3.17", "H 2.61 3.29 -0.24", "O -5.53 -1.94 0.29", "O 2.76 1.12 -2.13", "O -2.69 0.48 -2.42", "O 2.47 3.61 -1.14", "H 3.48 6.00 1.21", "O -2.09 -2.21 -3.51", "O 0.05 -1.54 -4.38", "O 1.91 -5.35 -1.91", "O -0.03 3.92 -2.34", "O 3.99 7.30 -1.14", "O 3.09 5.36 0.60", "O 0.64 -3.85 -3.62"]}, "run_times": ["the ground state of a slab in VASP, in PBEsol and then r²SCAN and then HSE06, with its answer to a field (116 atoms): 1,442 s on 16 vCPUs (Intel Xeon).", "a core hole of a slab in VASP, in PBEsol and then r²SCAN and then HSE06, 6 runs (116 atoms): 812 to 1,526 s each on 16 vCPUs (AMD EPYC, Intel Xeon)."]}